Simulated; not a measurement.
{"series": "infrared bands: dissociative adsorption, as the face changes (reaction: SiH₂Cl₂(g) → SiHCl₂* + H*; crystal: Si; cover of the other sites: none)", "what_changes": "the face", "about": "These values are gathered from the members' own records, and the series may have further members that aren't given here. A pair of members is compared in the methods that have both. The methods disagree on it if two put it in opposite orders, each by more than any stated margin, and it's otherwise too close to tell if one is within that margin. Signs are counted likewise. A percentage is null where the mean size is within the margin. Agreement between methods doesn't show that they're right.", "quantities": [{"quantity": "the harmonic wavenumber of the mean M–H stretch of MH, after the step, in cm⁻¹", "methods_and_checks": ["Plane-wave PAW DFT on slabs in VASP 6.6.1, with each method's force constants at its own minimum, for the atoms around the named group alone. In the quantity's name, M stands for an added group's central atom, A for one of the face's own atoms other than C, N, O or a chalcogen, and Hal for a halogen. A mean is over r²SCAN+rVV10's modes of that motion, by our code's assignment, whatever their phase or intensity, so neither it nor a highest mode need be where a member's band peaks. The other methods' modes are matched to those. Anharmonicity, which these values lack, lowers a stretch of H by about 4%, or more if it's hydrogen-bonded. Against 31 measured bands of groups on semiconductors, r²SCAN+rVV10's wavenumbers (with anharmonicity for stretches of H, and otherwise harmonic) are a median 0.6% off, or 12 cm⁻¹, with 12 too high. 30 are within 6%, and the worst is 7% off. Of 23 differences of 20 cm⁻¹ or more between like bands, 23 have the right sign, and their median error is 30%. That passed our marks, which were a median of 2.5%, nine in ten within 6%, four signs in five, and differences to 50%."], "members": [{"member": "(001)-2×1, at the two atoms of one dimer (bare Si and bare Si)", "note": "Here it's the mean Si–H stretch of SiH on two Cl and Si.", "r²SCAN+rVV10": 2206.0, "rev-vdW-DF2": 2125.0, "PBEsol": 2136.0}, {"member": "(111)-2×2 with adatoms, at an adatom and the nearest rest atom (bare Si and bare Si)", "note": "Here it's the mean Si–H stretch of SiH on two Cl and Si.", "r²SCAN+rVV10": 2225.0, "rev-vdW-DF2": 2146.0, "PBEsol": 2150.0}], "agreement": {"margin": 10.0, "all methods": {"on_each_member's_sign": {"agree": 2, "disagree": 0}, "on_each_pair's_order": {"agree": 1, "disagree": 0}}, "rev-vdW-DF2 against r²SCAN+rVV10": {"on_each_member's_sign": {"agree": 2, "disagree": 0}, "on_each_pair's_order": {"agree": 1, "disagree": 0}, "mean_difference": -80.0, "mean_absolute_difference_as_percent_of_the_mean_size": 3.6, "mean_absolute_difference_in_changes_between_members_as_percent_of_their_mean_size": 10.5}, "PBEsol against r²SCAN+rVV10": {"on_each_member's_sign": {"agree": 2, "disagree": 0}, "on_each_pair's_order": {"agree": 1, "disagree": 0}, "mean_difference": -72.5, "mean_absolute_difference_as_percent_of_the_mean_size": 3.3, "mean_absolute_difference_in_changes_between_members_as_percent_of_their_mean_size": 26.3}}}, {"quantity": "the harmonic wavenumber of the mean A–H stretch of AH, after the step, in cm⁻¹", "methods_and_checks": ["Plane-wave PAW DFT on slabs in VASP 6.6.1, with each method's force constants at its own minimum, for the atoms around the named group alone. In the quantity's name, M stands for an added group's central atom, A for one of the face's own atoms other than C, N, O or a chalcogen, and Hal for a halogen. A mean is over r²SCAN+rVV10's modes of that motion, by our code's assignment, whatever their phase or intensity, so neither it nor a highest mode need be where a member's band peaks. The other methods' modes are matched to those. Anharmonicity, which these values lack, lowers a stretch of H by about 4%, or more if it's hydrogen-bonded. Against 31 measured bands of groups on semiconductors, r²SCAN+rVV10's wavenumbers (with anharmonicity for stretches of H, and otherwise harmonic) are a median 0.6% off, or 12 cm⁻¹, with 12 too high. 30 are within 6%, and the worst is 7% off. Of 23 differences of 20 cm⁻¹ or more between like bands, 23 have the right sign, and their median error is 30%. That passed our marks, which were a median of 2.5%, nine in ten within 6%, four signs in five, and differences to 50%."], "members": [{"member": "(001)-2×1, at the two atoms of one dimer (bare Si and bare Si)", "note": "Here it's the mean Si–H stretch of SiH on three Si.", "r²SCAN+rVV10": 2164.0, "rev-vdW-DF2": 2084.0, "PBEsol": 2094.0}, {"member": "(111)-2×2 with adatoms, at an adatom and the nearest rest atom (bare Si and bare Si)", "note": "Here it's the mean Si–H stretch of SiH on three Si.", "r²SCAN+rVV10": 2158.0, "rev-vdW-DF2": 2081.0, "PBEsol": 2099.0}], "agreement": {"margin": 10.0, "all methods": {"on_each_member's_sign": {"agree": 2, "disagree": 0}, "on_each_pair's_order": {"agree": 0, "disagree": 0, "too_close_to_tell": 1}}, "rev-vdW-DF2 against r²SCAN+rVV10": {"on_each_member's_sign": {"agree": 2, "disagree": 0}, "on_each_pair's_order": {"agree": 0, "disagree": 0, "too_close_to_tell": 1}, "mean_difference": -78.5, "mean_absolute_difference_as_percent_of_the_mean_size": 3.6, "mean_absolute_difference_in_changes_between_members_as_percent_of_their_mean_size": null}, "PBEsol against r²SCAN+rVV10": {"on_each_member's_sign": {"agree": 2, "disagree": 0}, "on_each_pair's_order": {"agree": 0, "disagree": 0, "too_close_to_tell": 1}, "mean_difference": -64.5, "mean_absolute_difference_as_percent_of_the_mean_size": 3.0, "mean_absolute_difference_in_changes_between_members_as_percent_of_their_mean_size": null}}}, {"quantity": "the harmonic wavenumber of the highest heavy-atom stretch of Hal on M, after the step, in cm⁻¹", "methods_and_checks": ["Plane-wave PAW DFT on slabs in VASP 6.6.1, with each method's force constants at its own minimum, for the atoms around the named group alone. In the quantity's name, M stands for an added group's central atom, A for one of the face's own atoms other than C, N, O or a chalcogen, and Hal for a halogen. A mean is over r²SCAN+rVV10's modes of that motion, by our code's assignment, whatever their phase or intensity, so neither it nor a highest mode need be where a member's band peaks. The other methods' modes are matched to those. Anharmonicity, which these values lack, lowers a stretch of H by about 4%, or more if it's hydrogen-bonded. Against 31 measured bands of groups on semiconductors, r²SCAN+rVV10's wavenumbers (with anharmonicity for stretches of H, and otherwise harmonic) are a median 0.6% off, or 12 cm⁻¹, with 12 too high. 30 are within 6%, and the worst is 7% off. Of 23 differences of 20 cm⁻¹ or more between like bands, 23 have the right sign, and their median error is 30%. That passed our marks, which were a median of 2.5%, nine in ten within 6%, four signs in five, and differences to 50%."], "members": [{"member": "(001)-2×1, at the two atoms of one dimer (bare Si and bare Si)", "note": "Here it's the highest heavy-atom stretch of Cl on Si.", "r²SCAN+rVV10": 565.0, "rev-vdW-DF2": 539.0, "PBEsol": 556.0}, {"member": "(111)-2×2 with adatoms, at an adatom and the nearest rest atom (bare Si and bare Si)", "note": "Here it's the highest heavy-atom stretch of Cl on Si.", "r²SCAN+rVV10": 562.0, "rev-vdW-DF2": 537.0, "PBEsol": 554.0}], "agreement": {"margin": 10.0, "all methods": {"on_each_member's_sign": {"agree": 2, "disagree": 0}, "on_each_pair's_order": {"agree": 0, "disagree": 0, "too_close_to_tell": 1}}, "rev-vdW-DF2 against r²SCAN+rVV10": {"on_each_member's_sign": {"agree": 2, "disagree": 0}, "on_each_pair's_order": {"agree": 0, "disagree": 0, "too_close_to_tell": 1}, "mean_difference": -25.5, "mean_absolute_difference_as_percent_of_the_mean_size": 4.5, "mean_absolute_difference_in_changes_between_members_as_percent_of_their_mean_size": null}, "PBEsol against r²SCAN+rVV10": {"on_each_member's_sign": {"agree": 2, "disagree": 0}, "on_each_pair's_order": {"agree": 0, "disagree": 0, "too_close_to_tell": 1}, "mean_difference": -8.5, "mean_absolute_difference_as_percent_of_the_mean_size": 1.5, "mean_absolute_difference_in_changes_between_members_as_percent_of_their_mean_size": null}}}]}